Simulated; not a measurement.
{"formula": "CsSbO3", "space_group": "R-3", "property": "relaxed structure and formation energy", "method": {"name": "r²SCAN+rVV10", "program": "dft", "known_error": "On layered crystals in our tests, it missed measured formation enthalpies by 0.08 eV per atom and volumes by 1.9% on average. Its competing phases and elements may have used any of our builds. Put on one zero, their energies agreed within 0.13 meV per atom in nine of ten, but about one magnetic run in fifty ended in another state."}, "notes": ["A learned potential took the relaxation's first steps, and DFT finished it. No distortion of lower symmetry was looked for, except any that an order of spins or orbitals brings, so the crystal may be unstable against one.", "The values with spin–orbit coupling rest on a further run, with no atom moved. All the others leave it out.", "The hull is built from a list of measured and predicted phases of these elements, in the same method. Most of those were relaxed by a learned potential and then loosely by DFT, which in a few left the potential's cell as it was.", "The formation energy is relative to bcc Cs, rhombohedral Sb and O₂ molecules.", "Our list of phases has no other structure of this formula, so none was compared.", "The gap in r²SCAN+rVV10 is typically 20 to 30% too narrow, by our tests."], "caution": "Some of these results are doubtful; see the notes after them.", "values": {"formation_energy_eV_per_atom": -1.765, "energy_above_hull_meV_per_atom": 0, "cohesive_energy_eV_per_atom": 4.19, "band_gap_eV": 3.34, "gap_is_direct": false, "least_direct_gap_eV": 3.56, "density_g_per_cm3": 5.43, "volume_Å3_per_atom": 18.51, "magnetic_order": "none", "formation_energy_with_spin_orbit_eV_per_atom": -1.758, "band_gap_with_spin_orbit_eV": 3.34, "least_direct_gap_with_spin_orbit_eV": 3.53, "dimensions_of_bonding": 3, "is_polar": false, "nearest_neighbours_Å": {"Sb–O": 2.01, "Cs–O": 2.78}, "neighbours": {"Cs": "9 O (3 at 2.78, 3 at 3.61 and 3 at 3.62 Å) and 3 Cs at 3.52 Å", "Sb": "6 O at 2.01 Å", "O": "2 Sb at 2.01 Å (103° apart) and 3 Cs (1 at 2.78, 1 at 3.61 and 1 at 3.62 Å)"}, "shortest_distances_of_other_pairs_Å": {"Sb–Sb": 3.15}, "lowest_mixture_of_other_formulas": [{"formula": "Cs3Sb5O14", "space_group": "Pbam", "share_of_atoms": 0.733, "formation_energy_eV_per_atom": -1.763}, {"formula": "Cs3SbO4", "space_group": "Pnma", "share_of_atoms": 0.267, "formation_energy_eV_per_atom": -1.769, "structure_is_from": "the Materials Project"}], "energy_above_that_mixture_meV_per_atom": -1}, "structure": {"cell": {"a": 5.462, "c": 21.493}, "sites": [["Cs", "6c", 0, 0, 0.13], ["Sb", "6c", 0, 0, 0.3339], ["O", "18f", -0.0015, 0.4093, 0.0535]], "relaxed_in": "r²SCAN+rVV10", "before_relaxation": {"source": "a calculated one, made by putting other elements into a structure from the Materials Project or the Crystallography Open Database and relaxing it with the learned potential PET-OMat", "space_group": "R-3", "cell": {"a": 5.468, "c": 28.196}, "sites": [["Cs", "6c", 0, 0, 0.1036], ["Sb", "6c", 0, 0, 0.3333], ["O", "18f", 0.0001, 0.3969, 0.0408]]}}, "notes_on_the_results": {"notes": ["The crystal's relaxation moved far from the starting structure.", "Through its 6 O, Sb shares edges with 3 Sb. That count leaves out Cs.", "The crystal's strongest bonds, judged by their lengths, formed layers before its relaxation, and now form a three-dimensional network. A bond that joins them, Cs–O, has shortened from 5.58 to 3.61 Å.", "No moments survive from a start with parallel spins.", "The band gap is indirect, from a point near k = (0.32, 0.19, 0.65) to Γ. The least direct gap lies at Γ. Here k is in the reciprocal axes of the conventional cell."]}, "run_times": {"relaxation_and_ground_state": ["r²SCAN+rVV10 single point, 3 runs (10 atoms): from 5 s (32 k-points) to 9 s (196 k-points) on 4 vCPUs, summing to 22 s.", "r²SCAN+rVV10 relaxation, 2 runs (10 atoms): 10 s (81 k-points, 2 steps) and 20 s (49 k-points, 13 steps) on 4 vCPUs.", "r²SCAN+rVV10 single point with band energies, 3 runs (10 atoms, 81 k-points): from 7 s (bands at 18 k-points) to 23 s (bands at 15 k-points) on 4 vCPUs, summing to 42 s.", "r²SCAN+rVV10+SOC single point with band energies (10 atoms, 32 k-points, bands at 10 k-points): 12 s on 4 vCPUs (AMD EPYC).", "Together these used 7.1 vCPU-minutes."]}}